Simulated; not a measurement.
{"formula": "LaInAl", "space_group": "P-6m2", "property": "Bader charges", "method": {"name": "r²SCAN, with Bader's analysis of the density", "program": "our DFT code", "known_error": "In our tests on over 100 crystals, our DFT code's and VASP's mean charges of an element differed by 0.01 e in the median, and by about 0.3 e at most, in perchlorates, where our DFT code's match a calculation with all the electrons."}, "notes": ["A Bader charge is not an oxidation state: in a salt it's usually smaller, and in an alloy it also counts how the atoms share the space.", "Our own script averages the atoms' charges, and gives any maximum of the density on a bond between two like atoms of a non-metal or metalloid to those atoms.", "Electrons between the atoms, as in an electride, count as an atom's unless the density has a maximum there."], "caution": "The crystal's structure or ground state is in some doubt; see the notes after the results.", "structure": {"cell": {"a": 4.597, "c": 4.516}, "sites": [["La", "1a", 0, 0, 0], ["In", "1d", "1/3", "2/3", 0.5], ["Al", "1f", "2/3", "1/3", 0.5]], "relaxed_in": "r²SCAN", "starting_structure": "a calculated one from the Alexandria database"}, "values": {"mean_charges_e": {"La": 1.43, "In": -1.73, "Al": 0.31}, "mean_basin_volumes_Å3": {"La": 25.7, "In": 36.3, "Al": 20.6}}, "ground_state": {"method": "r²SCAN", "program": "our DFT code", "energy_above_hull_meV_per_atom": 18, "magnetic_order": "none"}, "notes_on_the_results": {"notes": ["The remaining notes are on the crystal's structure and ground state.", "The crystal's relaxation moved far from the starting structure."]}, "run_times": {"this_property": ["Our DFT code, r²SCAN single point with Bader charges (3 atoms, 15×15×15 k-mesh): 25 s on 4 vCPUs (Intel Xeon)."]}}